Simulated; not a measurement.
{"reaction": "Ru(acac)2(cod) + NH3 → Ru(NH2)(acac)(cod) + Hacac", "what": "Exchange of acac in bis(acetylacetonato)(1,5-cyclooctadiene)ruthenium with NH3, in the gas", "ligands": {"acac": "acetylacetonato", "cod": "1,5-cyclooctadiene", "NH2": "amido"}, "about": "Each species is calculated as one uncharged molecule in vacuum, in its lowest form found, whatever its form in a real solid, liquid or vapour. Molecules are chosen to fill series, and some have never been made.", "method": {"program": "The DFT code, in Gaussian basis sets, with all electrons and scalar relativity (X2C).", "structures": "Shapes, conformers and spins were searched with the learned potential OrbMol-v2. The lowest few of each spin were then relaxed in PBE0-D3(BJ), which also gave the harmonic vibrations. That used x2c-TZVPPall on C and H, and the energies' basis on other atoms.", "energies": "Single points on those structures, each with a search for lower electronic states, in x2c-TZVPPall (quadruple zeta from K on) with added diffuse functions, and with no counterpoise correction. Open shells are unrestricted, and so is a singlet where that lowers it. Each species has the spin that is lowest in ωB97M-V, which is the main method. ωB97M(2) is a double hybrid. Its second-order term can fail badly for a partly filled d shell, above all in the first row.", "thermal_terms": "An ideal gas at 1 bar, of rigid rotors with PBE0-D3(BJ)'s unscaled harmonic vibrations. The entropy of modes under about 100 cm⁻¹ is damped by Grimme's formula. Only one conformer counts, so entropies and free energies of floppy molecules are rough. All the methods share these terms, and the spin–orbit shift.", "charges_and_bond_orders": "Intrinsic charges and spin populations come from the DFT code's own form of intrinsic atomic orbitals, and bond orders are Wiberg–Mayer indices in similar orbitals.", "spin_orbit_coupling": "Its shift is that of self-consistent two-component PBE0, in a triple-zeta basis with spin–orbit core potentials on heavy atoms. A light degenerate radical has its first-order lowering instead, and a free F, Cl or Br atom has its hydride's shift plus that lowering (an atom's from the DFT code's built-in PBE atom)."}, "check_against_measurements": "This reaction counts as unchecked, as the check had too few cases like it. On 30 measured exchange enthalpies (nearly all the mean, per ligand, of replacing all of a centre's halides, methyls or hydrides with HF or water), ωB97M-V is off by a mean of 5 kJ/mol (11%), and passes the marks that were set beforehand.", "check_of_the_search": "Of 139 random reactions that were searched again, with 2.5 times the effort and other random starts, 0 of 263 species and 2 of 32 saddles came out over 4 kJ/mol lower. The largest fall in a barrier was 41 kJ/mol (13%). The reaction enthalpies moved by a mean of 0.1 kJ/mol (0.04%). That leaves out 1 whose repeat hadn't ended.", "products_less_reactants": {"enthalpy_at_298_K_kJ_per_mol": {"ωB97M-V": 139.4, "PBE0-D3(BJ)": 115.7, "r²SCAN-D4": 123.0, "ωB97M(2)": 134.9}, "agreement": "The 4 values agree on its sign. They span 24 kJ/mol, or 17% of ωB97M-V's.", "its_parts_kJ_per_mol": {"ωB97M-V electronic energy": 141.6, "spin–orbit shift": 0.1, "PBE0-D3(BJ) zero-point energy": 2.4, "heating to 298 K": -4.7}, "PBE0-D3(BJ)_entropy_at_298_K_J_per_mol_K": 60, "ωB97M-V_Gibbs_energy_at_1_bar_kJ_per_mol": {"298 K": 122, "500 K": 108, "700 K": 93}, "D3(BJ)_dispersion's_part_of_PBE0's_value_kJ_per_mol": 18.1}, "barrier": {"path": "One step, in the reactant's spin, in which one molecule of the co-reactant binds to the centre, and passes a hydrogen to the leaving ligand's donor atom. No other mechanism was searched, and one may be faster. Any complex of the two reactants isn't calculated here. Where a Lewis acid meets a base such as NH3 or H2O, the barrier from their complex can be higher by 100 kJ/mol or more.", "no_result": "In 32 tries the learned potential OrbMol-v2 found no saddle point that joins these reactants and products. That doesn't show that there is none."}, "species": [{"species": "Ru(acac)2(cod)", "name": "bis(acetylacetonato)(1,5-cyclooctadiene)ruthenium", "formula": "C18H26O4Ru", "spin": "singlet", "spins_tried": ["singlet", "triplet", "quintet"], "starts_relaxed": {"by the learned potential": 62, "by DFT, until clearly higher": 6}, "in_PBE0-D3(BJ)": {"bonds_to_the_centre": [{"ligand": "acac", "count": 2, "binds": "by 2 of its 2 possible donor atoms", "distances_Å": {"Ru–O": [2.059, 2.071]}, "sum_of_those_bonds'_orders": 0.77, "ligand's_intrinsic_charge_e": -0.47}, {"ligand": "cod", "count": 1, "binds": "by 4 of its 4 possible donor atoms", "distances_Å": {"Ru–C": [2.165, 2.166, 2.168, 2.169]}, "sum_of_those_bonds'_orders": 1.92, "ligand's_intrinsic_charge_e": -0.08}], "angles_degrees": {"O–Ru–O": [80, 89, 90, 165], "O–Ru–cod": [98, 136]}, "centre's_charge_e": {"intrinsic": 1.03, "Bader": 1.27}, "dipole_moment_D": 0.87, "highest_filled_level_eV": -5.57, "orbital_gap_eV": 4.71, "zero_point_energy_kJ_per_mol": 1081.6, "entropy_at_298_K_J_per_mol_K": 667, "strongest_harmonic_infrared_bands_[cm⁻¹,km/mol]": [[1455, 181], [1524, 209], [1573, 577], [1651, 600], [1664, 406]], "atoms_Å": "Ru 0.000 0.000 0.000; C 2.221 3.646 0.763; C 1.841 2.344 0.118; O 0.797 1.809 0.575; C 2.646 1.833 -0.906; C 2.421 0.647 -1.605; C 3.413 0.229 -2.652; O 1.452 -0.153 -1.469; H 3.142 4.058 0.357; H 2.333 3.492 1.838; H 1.411 4.365 0.623; H 3.524 2.402 -1.174; H 2.893 0.057 -3.596; H 4.199 0.967 -2.799; H 3.862 -0.721 -2.353; C 2.814 -1.739 2.805; C 1.577 -1.051 2.305; O 1.501 -0.937 1.053; C 0.632 -0.596 3.231; C -0.565 0.054 2.923; C -1.446 0.511 4.050; O -1.023 0.315 1.775; H 2.838 -1.815 3.890; H 2.870 -2.739 2.371; H 3.691 -1.189 2.459; H 0.850 -0.753 4.277; H -2.451 0.107 3.912; H -1.065 0.211 5.024; H -1.528 1.599 4.016; C -3.036 -0.108 -0.526; C -2.684 -1.396 0.228; C -1.235 -1.780 0.096; C -0.536 -1.787 -1.101; C -1.157 -1.480 -2.447; C -1.024 -0.008 -2.857; C -1.001 0.932 -1.683; C -1.884 0.870 -0.616; H -3.871 0.382 -0.022; H -3.388 -0.339 -1.533; H -2.898 -1.257 1.288; H -3.322 -2.222 -0.112; H -0.832 -2.365 0.918; H 0.393 -2.344 -1.129; H -2.207 -1.778 -2.432; H -0.678 -2.105 -3.203; H -1.833 0.270 -3.543; H -0.093 0.124 -3.409; H -0.476 1.869 -1.846; H -1.964 1.748 0.013"}}, {"species": "NH3", "name": "ammonia", "formula": "H3N", "smiles": "N", "spin": "singlet"}, {"species": "Ru(NH2)(acac)(cod)", "name": "(acetylacetonato)(amido)(1,5-cyclooctadiene)ruthenium", "formula": "C13H21NO2Ru", "spin": "singlet", "spins_tried": ["singlet", "triplet", "quintet"], "starts_relaxed": {"by the learned potential": 62, "by DFT, until clearly higher": 7}, "in_PBE0-D3(BJ)": {"bonds_to_the_centre": [{"ligand": "NH2", "count": 1, "distances_Å": {"Ru–N": 1.938}, "bond_order": 0.89, "relaxed_force_constant_N_per_m": 291, "ligand's_intrinsic_charge_e": -0.3}, {"ligand": "acac", "count": 1, "binds": "by 2 of its 2 possible donor atoms", "distances_Å": {"Ru–O": [2.076, 2.107]}, "sum_of_those_bonds'_orders": 0.66, "ligand's_intrinsic_charge_e": -0.51}, {"ligand": "cod", "count": 1, "binds": "by 4 of its 4 possible donor atoms", "distances_Å": {"Ru–C": [2.061, 2.085, 2.148, 2.165]}, "sum_of_those_bonds'_orders": 2.29, "ligand's_intrinsic_charge_e": -0.18}], "angles_degrees": {"N–Ru–O": [81, 143], "N–Ru–cod": [110], "O–Ru–O": [87], "O–Ru–cod": [103, 135]}, "centre's_charge_e": {"intrinsic": 0.99, "Bader": 1.15}, "dipole_moment_D": 1.5, "highest_filled_level_eV": -5.67, "orbital_gap_eV": 4.48, "zero_point_energy_kJ_per_mol": 851.7, "entropy_at_298_K_J_per_mol_K": 552, "strongest_harmonic_infrared_bands_[cm⁻¹,km/mol]": [[1450, 134], [1510, 108], [1573, 351], [1656, 566], [3021, 94]], "atoms_Å": "Ru 0.000 0.000 0.000; N 1.377 0.590 1.229; H 1.726 1.522 1.026; H 2.147 0.030 1.570; C -4.216 0.692 -0.988; C -2.751 0.979 -0.825; O -2.080 0.023 -0.340; C -2.264 2.232 -1.198; C -0.961 2.690 -0.972; C -0.617 4.107 -1.329; O -0.020 2.024 -0.463; H -4.761 1.533 -1.412; H -4.341 -0.183 -1.629; H -4.640 0.440 -0.014; H -2.968 2.931 -1.624; H -1.469 4.654 -1.727; H -0.238 4.618 -0.443; H 0.187 4.104 -2.068; C 1.929 -2.384 -0.352; C 2.442 -1.243 -1.230; C 1.365 -0.232 -1.527; C 0.065 -0.561 -2.007; C -0.388 -1.982 -2.278; C -1.061 -2.612 -1.053; C -0.537 -2.065 0.250; C 0.811 -1.927 0.562; H 2.746 -2.785 0.250; H 1.576 -3.215 -0.966; H 2.872 -1.627 -2.164; H 3.250 -0.723 -0.713; H 1.745 0.750 -1.799; H -0.435 0.204 -2.597; H -1.090 -1.984 -3.113; H 0.464 -2.583 -2.606; H -2.130 -2.396 -1.087; H -0.963 -3.705 -1.070; H -1.244 -2.095 1.075; H 1.061 -1.855 1.615"}}, {"species": "Hacac", "name": "acetylacetone (enol)", "formula": "C5H8O2", "smiles": "CC(=O)/C=C(/C)O", "spin": "singlet"}], "run_times": ["search over shapes, conformers and spins, with the learned potential OrbMol-v2, 4 runs (4 to 49 atoms): 11 to 1,014 s each on 4 vCPUs (AMD EPYC).", "PBE0-D3(BJ) relaxations and vibrations, in the DFT code (49 atoms): 1,456 s on 32 vCPUs (AMD EPYC).", "single points in four functionals, with PBE0's charges and bond orders, in the DFT code (49 atoms): 796 s on 32 vCPUs (AMD EPYC).", "PBE0-D3(BJ) relaxations and vibrations, in the DFT code, 2 runs (4 to 15 atoms): 7 to 47 s each on 4 vCPUs (AMD EPYC).", "single points in four functionals, with PBE0's charges and bond orders, in the DFT code, 2 runs (4 to 15 atoms): 15 to 66 s each on 4 vCPUs (AMD EPYC).", "PBE0-D3(BJ) relaxations and vibrations, in the DFT code (38 atoms): 2,397 s on 16 vCPUs (AMD EPYC).", "single points in four functionals, with PBE0's charges and bond orders, in the DFT code (38 atoms): 847 s on 16 vCPUs (AMD EPYC).", "PBE0 single points without and with spin–orbit coupling, in the DFT code, 2 runs (38 to 49 atoms): 62 to 149 s each on 16 vCPUs (AMD EPYC).", "PBE0 single points without and with spin–orbit coupling, in the DFT code, 2 runs (4 to 15 atoms): 3 to 7 s each on 4 vCPUs (AMD EPYC).", "search for the saddle point, with the learned potential OrbMol-v2 (53 atoms): 4,331 s on 4 vCPUs (AMD EPYC)."]}